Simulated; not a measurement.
{"material": "amorphous Si₀.₇Al₀.₃N₁.₂₃ on GaN", "family": "amorphous insulators on GaN and silicon carbide", "design": {"channel": "GaN", "host": "Si", "guest": "Al", "share": 0.3, "nitrogen": 1}, "what": "band alignment of amorphous Si₀.₇Al₀.₃N₁.₂₃ on GaN(0001)", "method": "The line-up is the mean of 10 stacks in r²SCAN, and the insulator's edges are the median of 6 vibrating cells in dielectric-dependent PBE0. All were quenched with the learned potential PET-MAD. The channel's edges are HSE06's, with spin–orbit coupling. The code is our DFT code, but for the channel's lattice and spin–orbit shift and the permittivity, which are VASP's. The interfaces are abrupt, with no interlayer. A stack has a gap if r²SCAN gives it over 0.3 eV at its one k-point. The others are averaged in, and the barriers are unsound if they are the majority. The optical permittivity is from r²SCAN in VASP.", "check_against_measurements": {"summary": "Barriers for holes were compared with 18 photoemission values from three groups, mostly of simple oxides on GaN. A change of insulator within one group's values was 0.63 eV off, against 1.03 eV for predicting no change, but among the metal oxides alone it was hardly better than predicting no change. Barriers for electrons failed the same check (1.6 eV off, no better than no change), and oxynitrides, the interface's own dipole and the other properties are unchecked.", "properties": {"barrier for holes": {"bar": "missed, with an error in a change of 0.63 eV, where 0.5 was allowed and predicting no change gives 1.03", "least_change_taken_as_resolved": "0.65 eV"}}, "failed": {"barrier for electrons": "an error in a change of 1.63 eV, against a bar of 0.50 and 1.60 for predicting no change"}}, "known_limit": "Against 12 measured cases on GaN and SiC, ten of this method's conduction edges were within about 0.8 eV, as often high as low. MgO's was about 3 eV too low, and that of an oxide of Al and Ti 1.5 eV too high. So a change in the barrier for electrons between insulators was no better than predicting none.", "caveats": ["By our own rule, a cell is partly crystallised if its cations' strongest Bragg peak is over half a perfect crystal's. Glassy ones have 0.15 to 0.4 of it, and some lie between.", "The hybrid's gaps of these glasses can miss those of real films by about 2 eV either way. Silica's is 9.9 eV against a measured 8.9 (Afanas'ev and Stesmans, 2000), and MgO's barriers on GaN are 2.3 eV for holes and 0.1 for electrons, against a measured 1.2 and 2.8 (Supardan and colleagues, 2019)."], "against_photoemission": "This very pair wasn't compared. In the check's Si₃N₄ on GaN, the barrier for holes is 0.53 eV above one group's measured value. This design may miss by another amount.", "percent_of_stacks_with_a_gap": 90.0, "channel_gap_ev": 3.154, "values": {"electron_barrier_ev": 1.546, "hole_barrier_ev": -0.03, "insulator_gap_ev": 4.67, "density_g_cm3": 2.807, "optical_permittivity": 3.954}, "standard_errors_of_sampling": {"electron_barrier_ev": 0.159, "hole_barrier_ev": 0.161, "insulator_gap_ev": 0.053, "density_g_cm3": 0.039, "optical_permittivity": 0.047}, "partly_crystallised_but_counted_with_the_rest": {"stacks": "0 of 10", "cells_of_the_glass": "0 of 6"}, "definitions": "The barrier for holes is the channel's valence edge less the insulator's, and that for electrons is the insulator's conduction edge less the channel's. By our own rule, the glass's valence edge passes over one filled level for every 20 anions, which in oxides usually puts it 0.2 to 0.7 eV under the highest, and with nitrogen can put it further. Its conduction edge passes over up to as many empty levels that are spread over fewer than ten atoms.", "run_times": ["r²SCAN and HSE06 on the channel's crystal in our DFT code (4 atoms): 11 s on 16 vCPUs (Intel Xeon).", "melt, quench and vibrations of the glass with PET-MAD, 6 runs (134 atoms): 1,958 to 2,978 s each on 4 vCPUs (AMD EPYC, Intel Xeon).", "r²SCAN relaxation of the glass in our DFT code, 6 runs (134 atoms): 81 to 222 s each on 16 vCPUs (AMD EPYC, Intel Xeon).", "levels of the glass in our DFT code, once with HSE06 and twice with dielectric-dependent PBE0, 6 runs (134 atoms): 205 to 304 s each on 16 vCPUs (AMD EPYC).", "melt and quench of the insulator on the channel with PET-MAD, 10 runs (317 atoms): 1,089 to 10,343 s each on 16 vCPUs (AMD EPYC, Intel Xeon).", "r²SCAN relaxation of the stack in our DFT code, 10 runs (407 atoms): 292 to 1,102 s each on 16 vCPUs (AMD EPYC, Intel Xeon)."]}